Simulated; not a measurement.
{"formula": "CeInSn2Br8", "space_group": "P2/m", "property": "magnetic ground state among collinear orders", "method": {"name": "r²SCAN+U (U = 1 eV on Ce)", "program": "dft", "known_error": "On oxides and halides of Ce and uranium we have tested it on only two measured magnets, which are too few to give its error."}, "notes": ["The moments are spins alone, and a site's is that within a sphere whose radius is about 0.4 of its atom's shortest bond.", "The values with spin–orbit coupling rest on a further run, with no atom moved and the spins started along c. All the others leave it out. A small change in Ce's spin doesn't show that the coupling matters little.", "The electrons with a U may settle in several states, and this is the lowest that a search found in this cell. The moment on Ce is the spin alone, without the orbital moment, which opposes the spin and is usually larger.", "In our tests on UO₂, CeO₂ and CeF₃, the gap in r²SCAN+U was about 1 to 3 eV too narrow (against the measured gaps in Chen and Kaltsoyannis, J. Phys. Chem. C 126, 11426, 2022; Lukens et al., Chemical Science, 2023; and Itoh et al., Journal of Luminescence, 2009)."], "caution": "Some of these results are doubtful; see the notes after them.", "structure": {"cell": {"a": 6.874, "b": 9.069, "c": 7.213, "beta": 91.01}, "sites": [["Ce", "1a", 0, 0, 0], ["In", "1b", 0, 0.5, 0], ["Sn", "2l", 0.5, 0.2563, 0.5], ["Br", "2m", 0.2422, 0, 0.6678], ["Br", "2n", 0.2719, 0.5, 0.635], ["Br", "4o", 0.2519, 0.2299, 0.1572]], "relaxed_in": "r²SCAN+U (U = 1 eV on Ce)", "starting_structure": "a calculated one from the Alexandria database"}, "values": {"magnetic_order": "ferromagnetic", "kind_of_order_is_decided_in_this_method": false, "net_moment_μB_per_formula_unit": 1.0, "magnetisation_T": 0.026, "site_moments_μB": {"Ce": 1.01}, "with_spin_orbit": {"sizes_of_spin_moments_μB": {"Ce": 1.0}, "net_spin_moment_μB_per_formula_unit": 0.99}, "without_it_on_the_same_k_points": {"sizes_of_spin_moments_μB": {"Ce": 1.01}, "net_spin_moment_μB_per_formula_unit": 1.0}, "list_of_orders": [{"order": "spins opposed in all of the Ce–Ce pairs at 6.87 Å, all at 7.21 Å and all at 9.07 Å", "energy_meV_per_magnetic_atom": -1.3}, {"order": "spins opposed in all of the Ce–Ce pairs at 6.87 Å, all at 7.21 Å and none at 9.07 Å", "energy_meV_per_magnetic_atom": -1.3}, {"order": "spins opposed in all of the Ce–Ce pairs at 6.87 Å, none at 7.21 Å and none at 9.07 Å", "energy_meV_per_magnetic_atom": -0.1}, {"order": "spins opposed in all of the Ce–Ce pairs at 6.87 Å, none at 7.21 Å and all at 9.07 Å", "energy_meV_per_magnetic_atom": -0.1}, {"order": "parallel spins", "energy_meV_per_magnetic_atom": 0}]}, "ground_state": {"method": "r²SCAN+U", "program": "dft", "energy_above_hull_meV_per_atom": 55}, "notes_on_the_results": {"notes": ["By their coarse meshes of k-points, the list's energies can be several meV off.", "The magnetic order is undecided, since the lowest states are too close to rank with confidence. One of them has opposed spins and no net moment, and the values are for another.", "This is the lowest state found from nine collinear starts. The list's distances and energies, per Ce, are from rougher runs with fewer k-points, on the structure relaxed from parallel spins. With the full k-points, and relaxed only where that promised a gain, the best other state lies within 0.1 meV per Ce of it. The list leaves out further states, from −0.1 up."]}}